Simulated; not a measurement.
{"formula": "Mn(C3H6O)2(SCN)2", "space_group": "P-1", "property": "orbital make-up of the electronic states", "method": {"name": "r²SCAN+rVV10, with Löwdin's projections of the states", "program": "our DFT code", "known_error": "In our tests on 61 crystals, our DFT code and VASP agreed within 0.05 eV on a centre and 1 point on a share nine times in ten, but another choice of orbitals often changes a share by 10 to 60% of itself, and typically moves a centre by 0.1 eV, or by 0.3 for an early metal's d and 0.7 for a metal's p."}, "notes": ["Our DFT code projects the states on free atoms' orbitals, made orthogonal by Löwdin's method, and our own script averages over energy, so counts and shares are approximate.", "A shell's centre is the mean energy of the middle 80% of its filled states, over all its element's atoms, and its marks are the means around their 10% and 90% points. Its count includes its share of the bonds, so a formally empty shell has one too.", "What a shell has below the lowest energy that is counted, as in the 2s bands of N, O and F, is left out, so its count can be short.", "Energies are from the valence-band top, and states are counted down to −12 eV. A shell may have gaps between its marks, so its centre is a mean and needn't be a level. Weight in a distant band can pull a mark far out, and the centre too.", "The shares of the highest filled and the lowest empty state are means over any states that are degenerate with them. Those within 0.3 eV can differ, since a flatter band nearby can outweigh that state.", "The rest of the states lies in shells that aren't named, such as most elements' outer s, or in no orbital, as between the atoms. Most metals' empty p shells aren't projected on, so their neighbours' counts and shares take in part of that weight.", "The remaining notes are on the crystal's structure and ground state.", "Without a U, the gap in r²SCAN+rVV10 of a compound with moments on an open d shell can be several times too narrow.", "r²SCAN+rVV10 can choose the wrong magnetic order, or give one to a crystal that really has none."], "values": {"filled_shells": {"N 2p": {"electrons_per_atom": 3.8, "centre_eV": -4.5, "lower_mark_eV": -7.3, "upper_mark_eV": -1.3}, "H 1s": {"electrons_per_atom": 0.6, "centre_eV": -5.77, "lower_mark_eV": -8.3, "upper_mark_eV": -4.4}, "Mn 3d": {"electrons_per_atom": 5.2, "centre_eV": -2.12, "lower_mark_eV": -4.9, "upper_mark_eV": -0.3}, "C 2p": {"electrons_per_atom": 2.6, "centre_eV": -5.76, "lower_mark_eV": -7.7, "upper_mark_eV": -3.8}, "O 2p": {"electrons_per_atom": 4.6, "centre_eV": -5.06, "lower_mark_eV": -8.8, "upper_mark_eV": -1.8}, "S 3p": {"electrons_per_atom": 4.3, "centre_eV": -2.98, "lower_mark_eV": -6.8, "upper_mark_eV": -1.1}}, "shares_within_0.3_eV_of_the_valence_band_top_percent": {"Mn 3d": 54, "S 3p": 17, "N 2p": 11, "O 2p": 4, "C 2p": 3, "the rest": 10}, "shares_within_0.3_eV_of_the_conduction_band_bottom_percent": {"C 2p": 43, "Mn 3d": 25, "O 2p": 14, "H 1s": 11, "S 3p": 2, "N 2p": 1, "the rest": 5}, "shares_of_the_highest_filled_state_percent": {"Mn 3d": 51, "S 3p": 22, "N 2p": 13, "O 2p": 3, "C 2p": 2, "the rest": 9}, "shares_of_the_lowest_empty_state_percent": {"C 2p": 43, "Mn 3d": 24, "O 2p": 15, "H 1s": 12, "S 3p": 2, "the rest": 4}}, "structure": {"cell": {"a": 5.701, "b": 7.503, "c": 7.723, "alpha": 107.84, "beta": 99.12, "gamma": 97.59}, "sites": [["N", "2i", 0.2403, 0.9005, 0.8344], ["H", "2i", 0.0312, 0.5597, 0.7482], ["H", "2i", 0.1521, 0.6224, 0.4452], ["H", "2i", 0.1506, 0.3553, 0.6426], ["H", "2i", 0.3997, 0.5383, 0.1669], ["H", "2i", 0.4045, 0.7196, 0.0586], ["H", "2i", 0.4777, 0.7798, 0.3048], ["Mn", "1a", 0, 0, 0], ["C", "2i", -0.012, 0.4047, 0.6787], ["C", "2i", 0.1051, 0.6831, 0.1906], ["C", "2i", 0.3616, 0.6794, 0.1754], ["C", "2i", 0.4131, 0.8619, 0.778], ["O", "2i", 0.0291, 0.2474, 0.901], ["S", "2i", 0.3487, 0.1939, 0.3001]], "relaxed_in": "r²SCAN+rVV10", "starting_structure": "a measured one from the Crystallography Open Database"}, "ground_state": {"method": "r²SCAN+rVV10", "program": "our DFT code", "energy_above_hull_meV_per_atom": 195, "magnetic_order": "antiferromagnetic"}, "notes_on_the_results": {"notes": ["The remaining notes are on the crystal's structure and ground state.", "Its volume ends 8% smaller than in the measured structure from which it began. The calculation leaves out thermal and zero-point expansion."]}, "run_times": {"this_property": ["Our DFT code, r²SCAN+rVV10 single point with density of states (54 atoms, 48 k-points, 320-point k-mesh for the density of states, spin-polarised): 3.0 min on 16 vCPUs (AMD EPYC)."]}}